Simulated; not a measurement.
{"material": "amorphous Dy₀.₈Al₀.₂O₁.₅ on monolayer MoS₂", "family": "amorphous insulators on monolayer channels", "design": {"channel": "MoS2", "host": "Dy", "guest": "Al", "share": 0.2, "nitrogen": 0}, "what": "one cell of amorphous Dy₀.₈Al₀.₂O₁.₅", "formula": "Al8Dy32O60", "method": "Quenched from the melt with the learned potential PET-MAD, which also gave the vibrations, and relaxed with its cell in r²SCAN (our DFT code). The gap with vibrations is from one snapshot, so its difference from the gap at rest is noisy. A gap is at Γ. It passes over one filled level for every 20 anions, and up to as many empty ones that are spread over fewer than ten atoms. The optical permittivity is from r²SCAN in VASP.", "check_against_measurements": {"summary": "This method failed its check, against 20 barriers for holes by photoemission on MoS₂ and WS₂ of one or more layers. A change of insulator was 1.31 eV off (root mean square), where 0.5 was allowed and predicting no change gives 1.28. The values were 1.0 eV off, and the worst, one each of TiO₂ and ZnO, 2.5 eV. Three changes of channel on silica were 0.95 eV off, against 0.57. Six conduction edges by internal photoemission were from 0.4 eV too low to 1.4 eV too high. These figures are from before hydrogen was tethered to the anions in the melt. The channel's gap, which the barrier for electrons subtracts, is unchecked, as are the density, the permittivity and the bonds.", "properties": {}}, "known_limit": "Where our DFT code holds a lanthanide's 4f shell in the core, it uses pslibrary's PAW files with an added f projector. That projector was set by agreement with VASP, so a repeat in VASP isn't wholly independent.", "caveats": ["The learned potential treated Dy as Y. DFT has Dy with its 4f shell in the core, so the edges leave out any 4f levels.", "By our own rule, a cell is partly crystallised if its cations' strongest Bragg peak is over half a perfect crystal's. Glassy ones have 0.15 to 0.4 of it, and some lie between.", "The hybrid's gaps of these glasses can miss those of real films by about 2 eV either way. Silica's is 9.9 eV against a measured 8.9 (Afanas'ev and Stesmans, 2000)."], "quench_ps": 14.1, "partly_crystallised": false, "density_g_cm3": 7.466, "optical_permittivity_zz": 3.62, "gap_ev": {"r2scan": 4.144, "hse06": 5.139, "dielectric_dependent_pbe0": 6.11, "dielectric_dependent_pbe0_with_vibrations": 5.593}, "cations": {"Al": {"anions_around": 4.25, "median_bond_angstrom": 1.77}, "Dy": {"anions_around": 6.25, "median_bond_angstrom": 2.291}}, "largest_force_left_ev_angstrom": 0.022, "structure_from_learned_potential": {"lattice_angstrom": [[11.277, 0.0, 0.0], [0.0, 11.277, 0.0], [0.0, 0.0, 11.277]], "sites_fractional": [["O", 0.4378, 0.6176, 0.1727], ["Dy", 0.5057, 0.2049, 0.6382], ["Dy", 0.0059, 0.8904, 0.7813], ["O", 0.9915, 0.7156, 0.6804], ["Al", 0.5059, 0.703, 0.2816], ["O", 0.1988, 0.8035, 0.7401], ["Dy", 0.0267, 0.4215, 0.3387], ["Al", 0.6959, 0.522, 0.3183], ["O", 0.0712, 0.5971, 0.2421], ["Dy", 0.6686, 0.5608, 0.7554], ["Dy", 0.0616, 0.9259, 0.3492], ["O", 0.6715, 0.5073, 0.1673], ["O", 0.7202, 0.7372, 0.6374], ["O", 0.451, 0.216, 0.8338], ["O", 0.3142, 0.5075, 0.3707], ["Dy", 0.2264, 0.6809, 0.3792], ["O", 0.2319, 0.5022, 0.047], ["O", 0.8979, 0.2933, 0.4184], ["Dy", 0.7075, 0.8608, 0.8007], ["O", 0.5337, 0.0403, 0.2576], ["O", 0.64, 0.4063, 0.4101], ["Dy", 0.1585, 0.6754, 0.0699], ["O", 0.5369, 0.4667, 0.9155], ["O", 0.3216, 0.7408, 0.9458], ["O", 0.6751, 0.2465, 0.9425], ["O", 0.3875, 0.3454, 0.5751], ["O", 0.1428, 0.8063, 0.5034], ["O", 0.8628, 0.7889, 0.8986], ["O", 0.9304, 0.7797, 0.3687], ["Dy", 0.2515, 0.1976, 0.3255], ["Dy", 0.9945, 0.4725, 0.7764], ["Dy", 0.3738, 0.6695, 0.7582], ["O", 0.6453, 0.1807, 0.5016], ["O", 0.0993, 0.8468, 0.9717], ["O", 0.9325, 0.3393, 0.1692], ["O", 0.0713, 0.5644, 0.501], ["Dy", 0.2239, 0.1832, 0.7854], ["O", 0.7629, 0.5611, 0.9434], ["Dy", 0.4531, 0.0006, 0.8223], ["Dy", 0.5828, 0.2261, 0.3255], ["O", 0.0107, 0.5687, 0.9586], ["O", 0.6136, 0.0253, 0.709], ["O", 0.6614, 0.9048, 0.435], ["Dy", 0.3857, 0.9184, 0.179], ["Al", 0.931, 0.6678, 0.2633], ["O", 0.1056, 0.3153, 0.697], ["Dy", 0.2517, 0.9433, 0.5944], ["Dy", 0.8825, 0.6701, 0.5355], ["Al", 0.5625, 0.3231, 0.8611], ["O", 0.4122, 0.7848, 0.3748], ["Dy", 0.4695, 0.4916, 0.4858], ["Dy", 0.8811, 0.9185, 0.0575], ["O", 0.4159, 0.2898, 0.2817], ["Dy", 0.5508, 0.7786, 0.5406], ["O", 0.2617, 0.0002, 0.8837], ["O", 0.9204, 0.0489, 0.4301], ["Dy", 0.1387, 0.0558, 0.0401], ["Dy", 0.5753, 0.6202, 0.0272], ["O", 0.1082, 0.0463, 0.6872], ["O", 0.5187, 0.5976, 0.6377], ["O", 0.1677, 0.5556, 0.7349], ["O", 0.2943, 0.6359, 0.5727], ["Dy", 0.769, 0.3389, 0.5571], ["Dy", 0.8389, 0.1525, 0.84], ["O", 0.1702, 0.3354, 0.2161], ["O", 0.8486, 0.9617, 0.711], ["Al", 0.1399, 0.6824, 0.6293], ["O", 0.4283, 0.8453, 0.681], ["Dy", 0.7612, 0.029, 0.5553], ["Al", 0.8826, 0.6548, 0.9768], ["Dy", 0.0831, 0.3765, 0.0416], ["Al", 0.2306, 0.8485, 0.8878], ["Dy", 0.3404, 0.4442, 0.1897], ["Dy", 0.0313, 0.1727, 0.549], ["O", 0.6259, 0.3533, 0.715], ["O", 0.5978, 0.6305, 0.3845], ["O", 0.8361, 0.5014, 0.6516], ["O", 0.7594, 0.9941, 0.1977], ["Dy", 0.2105, 0.4365, 0.5768], ["O", 0.8564, 0.1959, 0.6501], ["O", 0.5785, 0.715, 0.8566], ["Dy", 0.8789, 0.1619, 0.2649], ["O", 0.7097, 0.2337, 0.1855], ["O", 0.9712, 0.0422, 0.9268], ["O", 0.1391, 0.3042, 0.4511], ["O", 0.1784, 0.0541, 0.4442], ["Al", 0.6455, 0.9282, 0.2828], ["O", 0.002, 0.0284, 0.183], ["O", 0.5856, 0.8074, 0.1986], ["O", 0.1682, 0.2261, 0.9627], ["O", 0.4765, 0.981, 0.0145], ["Dy", 0.6248, 0.0892, 0.0674], ["O", 0.7367, 0.9986, 0.9459], ["O", 0.9177, 0.334, 0.9069], ["Dy", 0.7779, 0.3796, 0.0538], ["O", 0.2641, 0.0604, 0.1891], ["O", 0.8905, 0.7188, 0.1216], ["O", 0.8463, 0.5579, 0.3454], ["O", 0.3556, 0.0898, 0.6638], ["O", 0.2071, 0.8075, 0.222]]}, "structure_after_r2scan": {"lattice_angstrom": [[11.566, -0.035, 0.403], [-0.035, 11.098, -0.182], [0.403, -0.182, 11.065]], "sites_fractional": [["O", 0.4379, 0.6223, 0.1858], ["Dy", 0.4983, 0.2271, 0.6457], ["Dy", 0.0041, 0.8887, 0.777], ["O", 0.991, 0.7002, 0.6907], ["Al", 0.5015, 0.716, 0.293], ["O", 0.189, 0.8024, 0.7325], ["Dy", 0.0325, 0.416, 0.3327], ["Al", 0.6938, 0.533, 0.3339], ["O", 0.0621, 0.5919, 0.2339], ["Dy", 0.6684, 0.5687, 0.7521], ["Dy", 0.0675, 0.9242, 0.3419], ["O", 0.6862, 0.5173, 0.1796], ["O", 0.7255, 0.7308, 0.6425], ["O", 0.4795, 0.2003, 0.8441], ["O", 0.3079, 0.493, 0.3596], ["Dy", 0.2269, 0.673, 0.3658], ["O", 0.2358, 0.51, 0.0387], ["O", 0.901, 0.2938, 0.4208], ["Dy", 0.7122, 0.8612, 0.8176], ["O", 0.5298, 0.041, 0.2585], ["O", 0.6332, 0.4144, 0.4233], ["Dy", 0.1515, 0.6804, 0.0639], ["O", 0.5211, 0.4419, 0.9824], ["O", 0.3074, 0.7491, 0.9374], ["O", 0.689, 0.2503, 0.9479], ["O", 0.3847, 0.3531, 0.5743], ["O", 0.1407, 0.7989, 0.502], ["O", 0.865, 0.7883, 0.9035], ["O", 0.9378, 0.7799, 0.3752], ["Dy", 0.2597, 0.2009, 0.3101], ["Dy", 0.9885, 0.4761, 0.7725], ["Dy", 0.3507, 0.6602, 0.7517], ["O", 0.6431, 0.181, 0.511], ["O", 0.0911, 0.8536, 0.9726], ["O", 0.9385, 0.3332, 0.1697], ["O", 0.0757, 0.56, 0.4974], ["Dy", 0.2073, 0.1763, 0.7678], ["O", 0.7678, 0.5545, 0.9419], ["Dy", 0.448, 0.9975, 0.8179], ["Dy", 0.5773, 0.2323, 0.3333], ["O", 0.0095, 0.5702, 0.9589], ["O", 0.6098, 0.9668, 0.6936], ["O", 0.6591, 0.9079, 0.4327], ["Dy", 0.3854, 0.9126, 0.1713], ["Al", 0.9269, 0.6664, 0.266], ["O", 0.0956, 0.312, 0.6873], ["Dy", 0.2598, 0.9355, 0.577], ["Dy", 0.8899, 0.6683, 0.5402], ["Al", 0.5709, 0.3214, 0.8844], ["O", 0.3962, 0.8024, 0.375], ["Dy", 0.4551, 0.5107, 0.4826], ["Dy", 0.8881, 0.9228, 0.0591], ["O", 0.426, 0.2866, 0.2572], ["Dy", 0.5638, 0.7954, 0.5682], ["O", 0.2584, 0.0046, 0.8772], ["O", 0.9212, 0.0468, 0.4291], ["Dy", 0.1396, 0.0673, 0.0384], ["Dy", 0.5899, 0.619, 0.0465], ["O", 0.1075, 0.04, 0.6757], ["O", 0.5128, 0.6028, 0.6478], ["O", 0.1677, 0.5527, 0.7299], ["O", 0.2951, 0.6298, 0.5596], ["Dy", 0.7664, 0.3392, 0.5584], ["Dy", 0.8516, 0.1572, 0.8435], ["O", 0.1771, 0.3288, 0.1995], ["O", 0.8521, 0.9601, 0.7091], ["Al", 0.1368, 0.6784, 0.6235], ["O", 0.4072, 0.8404, 0.685], ["Dy", 0.7612, 0.0256, 0.5577], ["Al", 0.881, 0.654, 0.98], ["Dy", 0.0868, 0.3852, 0.0357], ["Al", 0.2201, 0.8536, 0.8795], ["Dy", 0.3566, 0.4405, 0.1573], ["Dy", 0.0274, 0.1685, 0.5431], ["O", 0.6189, 0.368, 0.7337], ["O", 0.5882, 0.6444, 0.3934], ["O", 0.837, 0.4993, 0.6514], ["O", 0.7571, 1.0, 0.1989], ["Dy", 0.2067, 0.43, 0.5629], ["O", 0.8476, 0.1958, 0.6505], ["O", 0.5934, 0.7109, 0.8753], ["Dy", 0.8751, 0.1605, 0.2685], ["O", 0.7114, 0.2377, 0.195], ["O", 0.9797, 0.0484, 0.9236], ["O", 0.1352, 0.297, 0.4394], ["O", 0.1839, 0.0506, 0.4342], ["Al", 0.6405, 0.9318, 0.2817], ["O", 0.0032, 0.0288, 0.1841], ["O", 0.5878, 0.806, 0.1957], ["O", 0.1715, 0.2341, 0.9501], ["O", 0.4888, 0.9726, 0.0059], ["Dy", 0.624, 0.0934, 0.0683], ["O", 0.7507, 0.0073, 0.9503], ["O", 0.9259, 0.3358, 0.9081], ["Dy", 0.7869, 0.3803, 0.0636], ["O", 0.2669, 0.0557, 0.174], ["O", 0.8864, 0.7214, 0.1281], ["O", 0.8411, 0.5617, 0.3584], ["O", 0.3595, 0.0943, 0.6583], ["O", 0.2051, 0.8049, 0.2176]]}, "run_times": ["r²SCAN and HSE06 on the channel in our DFT code, 2 runs (3 to 12 atoms): 8 to 30 s each on 16 vCPUs (AMD EPYC, Intel Xeon).", "melt, quench and vibrations of the glass with PET-MAD, 6 runs (100 atoms): 2,158 to 2,478 s each on 4 vCPUs (AMD EPYC).", "r²SCAN relaxation of the glass in our DFT code, 6 runs (100 atoms): 211 to 619 s each on 16 vCPUs (AMD EPYC).", "levels of the glass in our DFT code, once with HSE06 and twice with dielectric-dependent PBE0, 6 runs (100 atoms): 226 to 355 s each on 16 vCPUs (AMD EPYC, Intel Xeon).", "melt and quench of the film with PET-MAD, 16 runs (122 atoms): 1,691 to 2,180 s each on 4 vCPUs (AMD EPYC).", "relaxation of the sheet on the film with PET-MAD and D3, 16 runs (158 atoms): 403 to 738 s each on 4 vCPUs (AMD EPYC).", "r²SCAN+rVV10 relaxation of the stack in our DFT code, 15 runs (158 atoms): 76 to 154 s each on 16 vCPUs (AMD EPYC, Intel Xeon).", "r²SCAN+rVV10 relaxation of the stack in our DFT code, with no result as it stopped with an error, 2 runs: 87 to 173 s each on 16 vCPUs (AMD EPYC)."]}